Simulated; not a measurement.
{"formula": "C12H36Br2P4Tc", "space_group": "I-42m", "property": "band gap", "method": {"name": "HSE06, without phonons or spin–orbit coupling", "program": "dft", "known_error": "In our one test on a magnet of a 4d or 5d metal HSE06's gap was about 2 eV wider than the measured one, and in 44 magnetic insulators of 3d metals it missed by 0.7 eV on average."}, "notes": ["An atomic sphere holds only a third to three quarters of a 4d or 5d ion's spin.", "Coordinates of k are in the reciprocal axes of the conventional cell.", "The remaining notes are on the crystal's structure and ground state.", "r²SCAN+rVV10 can choose the wrong magnetic order, or give one to a crystal that really has none."], "caution": "The crystal's structure or ground state is in some doubt; see the notes after the results.", "values": {"band_gap_eV": 1.88, "gap_type": "direct", "valence_top_at": "zone-boundary point k = (0.5, 0.5, 0)", "conduction_bottom_at": "zone-boundary point k = (0.5, 0.5, 0)", "least_direct_gap_eV": 1.88, "sizes_of_the_largest_moments_within_atomic_spheres_μB": {"Tc": 0.67}}, "structure": {"cell": {"a": 9.357, "c": 11.96}, "sites": [["Tc", "2a", 0, 0, 0], ["C", "8i", 0.2338, 0.2338, 0.4138], ["C", "16j", 0.1262, 0.3347, 0.1164], ["P", "8i", 0.1795, 0.1795, 0.0326], ["H", "8i", 0.1549, 0.1549, 0.441], ["H", "16j", 0.05, 0.4006, 0.0714], ["H", "16j", 0.0754, 0.2965, 0.1928], ["H", "16j", 0.1008, 0.2803, 0.6378], ["H", "16j", 0.1813, 0.3141, 0.3621], ["Br", "4e", 0, 0, 0.2187]], "relaxed_in": "r²SCAN+rVV10", "starting_structure": "a measured one from the Crystallography Open Database"}, "ground_state": {"method": "r²SCAN+rVV10", "program": "dft", "energy_above_hull_meV_per_atom": 39, "band_gap_eV": 0.76, "magnetic_order": "ferromagnetic", "kind_of_order_is_decided_in_this_method": false}, "notes_on_the_results": {"notes": ["Both edges belong to the minority spin.", "The remaining notes are on the crystal's structure and ground state.", "The magnetic order is undecided, since the lowest states are too close to rank with confidence.", "A distortion to a lower symmetry strains the crystal by up to 1.2% and shifts atoms by up to 0.09 Å, which is averaged out in the structure that is given."]}, "run_times": {"this_property": ["HSE06 single point with band energies (55 atoms, 16 k-points, bands at 1 k-point, spin-polarised): 37 s on 16 vCPUs (AMD EPYC)."]}}